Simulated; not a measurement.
{"formula": "GaAs", "space_group": "F-43m", "property": "relaxed structure and ground state", "method": {"name": "r²SCAN-L", "program": "VASP 6.6.1", "in_general": "The crystal is relaxed with density functional theory in VASP, a plane-wave PAW code, using r²SCAN-L, a meta-GGA functional that takes the density's Laplacian in place of the orbitals' kinetic energy, with spin. DFT starts from a learned potential's guess (PET-MAD or PET-OMat) where that lies near the starting structure, and from the starting structure too where the guess goes far. A few collinear magnetic orders are tried wherever a moment survives, and the relaxation keeps the starting symmetry unless such an order lowers it. All this is at 0 K, for perfectly ordered crystals, without zero-point energy, spin–orbit coupling, a Hubbard U or long-range dispersion forces. VASP gives the energies, forces and stresses, and our own optimiser moves the atoms and the cell, with the stress corrected for the finite cutoff. With moments it converges badly in VASP at these settings. In our tests on 16 small magnets a tenth of its runs failed, and only four crystals had a result after four or more hours on 16 CPUs. Four elements that it doesn't take here converged in it to energies that seem too low by over 0.1 eV per atom, and a compound could do the same.", "caveats": ["In our tests this functional took one or more elements, which it isn't run on, to energies that seem too low by over 0.1 eV per atom. A compound could do the same."]}, "structure": {"cell": {"a": 5.693}, "sites": [["Ga", "4a", 0, 0, 0], ["As", "4c", 0.25, 0.25, 0.25]], "relaxed_in": "r²SCAN-L", "starting_structure": "a measured one from the Crystallography Open Database", "before_relaxation": {"space_group": "F-43m", "cell": {"a": 5.654}, "sites": [["Ga", "4a", 0, 0, 0], ["As", "4c", 0.25, 0.25, 0.25]]}}, "values": {"volume_Å3_per_atom": 23.07, "density_g_per_cm3": 5.21, "formation_energy_eV_per_atom": -0.407, "band_gap_eV": 0.65, "least_direct_gap_eV": 0.65, "magnetic_order": "none"}, "measured": ["Measured at an unlisted temperature: a = 5.654 Å (Wyckoff, Crystal Structures, volume 1, 1963; COD 9008845). The relaxed volume is 2.1% larger."], "notes_on_the_results": {"notes": ["Relaxed GaAs: space group F-43m, 2 atoms in the primitive cell, 23.07 Å³ per atom, 5.21 g/cm³", "Neighbours: Ga has 4 As at 2.47 Å [GaAs₄ tetrahedron]. As has 4 Ga at 2.47 Å.", "Formation energy: −0.407 eV per atom, from α-Ga (space group Cmce) and grey As (space group R-3m).", "Magnetism: no moments survive from a start with parallel spins.", "Band gap (r²SCAN-L): 0.65 eV, direct, at Γ."]}, "run_times": {"this_calculation": ["VASP, r²SCAN-L single point, 2 runs (2 atoms): 76 s (5×5×5 k-mesh, spin-polarised, light settings) and 1.7 min (432 k-points) on 4 vCPUs (Intel Xeon).", "The learned potential PET-OMat, finite-difference Hessian to precondition DFT's relaxation (2 atoms): 9 s on 4 vCPUs (AMD EPYC).", "VASP, r²SCAN-L relaxation (2 atoms, 6×6×6 k-mesh, 3 steps): 2.4 min on 4 vCPUs (Intel Xeon).", "VASP, r²SCAN-L single point with band energies (2 atoms, 432 k-points, bands at 98 k-points): 3.4 min on 4 vCPUs (AMD EPYC).", "Together these used 35 vCPU-minutes."]}}